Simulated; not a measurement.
{"series": "on α-cristobalite SiO₂(101) with 4.9 single silanols per nm²: first SiH(NMe₂)₃ binds at O–H and loses NMe₂ as HNMe₂; and in this step HY replaces the grafted group's NMe₂ with Y, releasing HNMe₂", "what_changes": "the molecule HY", "about": "These values are gathered from the members' own records, and the series may have further members that aren't given here. A pair of members is compared in the methods that have both. The methods disagree on it if two put it in opposite orders, each by more than any stated margin, and it's otherwise too close to tell if one is within that margin. Signs are counted likewise. A percentage is null where the mean size is within the margin. Agreement between methods doesn't show that they're right.", "quantities": [{"quantity": "the adsorption energy, in eV", "methods_and_checks": ["Plane-wave PAW DFT on slabs in the DFT code, with no zero-point terms. A learned potential proposed the structures, r²SCAN+rVV10 converged them, and any other method is a single point on those. This sort of step missed our check against measurements. Against 4 measured apparent activation energies, of silanes with silica's OH and of water with Al–CH₃, with zero-point terms added, r²SCAN+rVV10 was off by 0.27 eV on average (31% of their mean size), and too low in 2. On the same structures the error was 0.26 eV (30%) in HSE06-D3(BJ), 0.28 eV (33%) in rev-vdW-DF2, 0.48 eV (56%) in RPBE. Of 5 differences over 0.3 eV between those cases, r²SCAN+rVV10 had the right sign in 3, and was off by 0.45 eV (55%) on average. One reference was measured in supercritical CO₂, and one is our slope through two measured rates. No barrier of a metal precursor, or on a nitride, was checked. As a rough test of energies, one molecule's ligand exchanges in r²SCAN+rVV10 released this share of a whole cycle's measured heat, which includes the film's condensation: 72% for Al₂O₃. RPBE has no dispersion term, so can put a state that dispersion binds, as it does a large adsorbed molecule, far too high. The methods' agreement is therefore also counted without it. A value “on a cluster” is a hybrid's on the slab, corrected to the named method on a cluster that is cut from it, and so isn't independent of that hybrid's."], "members": [{"member": "H₂O", "note": "Its own record lists a doubt.", "r²SCAN+rVV10": -0.8, "CCSD(T) on a cluster": -0.71, "HSE06-D3(BJ)": -0.74, "rev-vdW-DF2": -0.71, "RPBE": -0.16, "ωB97M-V": -0.7}, {"member": "NH₃", "note": "Its own record lists a doubt. Its path starts with one bond already parted, for which no saddle was located.", "r²SCAN+rVV10": -0.7, "CCSD(T) on a cluster": -0.66, "HSE06-D3(BJ)": -0.7, "rev-vdW-DF2": -0.66, "RPBE": -0.33, "ωB97M-V": -0.65}], "agreement": {"margin": 0.03, "all methods but CCSD(T) on a cluster and RPBE": {"on_each_member's_sign": {"agree": 2, "disagree": 0}, "on_each_pair's_order": {"agree": 1, "disagree": 0}}, "all methods": {"on_each_member's_sign": {"agree": 2, "disagree": 0}, "on_each_pair's_order": {"agree": 0, "disagree": 1}}, "HSE06-D3(BJ) against r²SCAN+rVV10": {"on_each_member's_sign": {"agree": 2, "disagree": 0}, "on_each_pair's_order": {"agree": 1, "disagree": 0}, "mean_difference": 0.03, "mean_absolute_difference_as_percent_of_the_mean_size": 4.0, "mean_absolute_difference_in_changes_between_members_as_percent_of_their_mean_size": 60.0}, "rev-vdW-DF2 against r²SCAN+rVV10": {"on_each_member's_sign": {"agree": 2, "disagree": 0}, "on_each_pair's_order": {"agree": 1, "disagree": 0}, "mean_difference": 0.065, "mean_absolute_difference_as_percent_of_the_mean_size": 8.7, "mean_absolute_difference_in_changes_between_members_as_percent_of_their_mean_size": 50.0}, "ωB97M-V against r²SCAN+rVV10": {"on_each_member's_sign": {"agree": 2, "disagree": 0}, "on_each_pair's_order": {"agree": 1, "disagree": 0}, "mean_difference": 0.075, "mean_absolute_difference_as_percent_of_the_mean_size": 10.0, "mean_absolute_difference_in_changes_between_members_as_percent_of_their_mean_size": 50.0}, "CCSD(T) on a cluster against r²SCAN+rVV10": {"on_each_member's_sign": {"agree": 2, "disagree": 0}, "on_each_pair's_order": {"agree": 1, "disagree": 0}, "mean_difference": 0.065, "mean_absolute_difference_as_percent_of_the_mean_size": 8.7, "mean_absolute_difference_in_changes_between_members_as_percent_of_their_mean_size": 50.0}, "RPBE against r²SCAN+rVV10": {"on_each_member's_sign": {"agree": 2, "disagree": 0}, "on_each_pair's_order": {"agree": 0, "disagree": 1}, "mean_difference": 0.505, "mean_absolute_difference_as_percent_of_the_mean_size": 67.3, "mean_absolute_difference_in_changes_between_members_as_percent_of_their_mean_size": 270.0}}}, {"quantity": "the reaction energy, in eV", "methods_and_checks": ["Plane-wave PAW DFT on slabs in the DFT code, with no zero-point terms. A learned potential proposed the structures, r²SCAN+rVV10 converged them, and any other method is a single point on those. This sort of step missed our check against measurements. Against 4 measured apparent activation energies, of silanes with silica's OH and of water with Al–CH₃, with zero-point terms added, r²SCAN+rVV10 was off by 0.27 eV on average (31% of their mean size), and too low in 2. On the same structures the error was 0.26 eV (30%) in HSE06-D3(BJ), 0.28 eV (33%) in rev-vdW-DF2, 0.48 eV (56%) in RPBE. Of 5 differences over 0.3 eV between those cases, r²SCAN+rVV10 had the right sign in 3, and was off by 0.45 eV (55%) on average. One reference was measured in supercritical CO₂, and one is our slope through two measured rates. No barrier of a metal precursor, or on a nitride, was checked. As a rough test of energies, one molecule's ligand exchanges in r²SCAN+rVV10 released this share of a whole cycle's measured heat, which includes the film's condensation: 72% for Al₂O₃. RPBE has no dispersion term, so can put a state that dispersion binds, as it does a large adsorbed molecule, far too high. The methods' agreement is therefore also counted without it. A value “on a cluster” is a hybrid's on the slab, corrected to the named method on a cluster that is cut from it, and so isn't independent of that hybrid's."], "members": [{"member": "H₂O", "note": "Its own record lists a doubt.", "r²SCAN+rVV10": -0.52, "HSE06-D3(BJ)": -0.47, "rev-vdW-DF2": -0.42, "RPBE": -0.77, "ωB97M-V": -0.5}, {"member": "NH₃", "note": "Its own record lists a doubt.", "r²SCAN+rVV10": -0.11, "HSE06-D3(BJ)": -0.09, "rev-vdW-DF2": -0.06, "RPBE": -0.23, "ωB97M-V": -0.09}], "agreement": {"margin": 0.03, "all methods but RPBE": {"on_each_member's_sign": {"agree": 2, "disagree": 0}, "on_each_pair's_order": {"agree": 1, "disagree": 0}}, "all methods": {"on_each_member's_sign": {"agree": 2, "disagree": 0}, "on_each_pair's_order": {"agree": 1, "disagree": 0}}, "HSE06-D3(BJ) against r²SCAN+rVV10": {"on_each_member's_sign": {"agree": 2, "disagree": 0}, "on_each_pair's_order": {"agree": 1, "disagree": 0}, "mean_difference": 0.035, "mean_absolute_difference_as_percent_of_the_mean_size": 11.1, "mean_absolute_difference_in_changes_between_members_as_percent_of_their_mean_size": 7.3}, "rev-vdW-DF2 against r²SCAN+rVV10": {"on_each_member's_sign": {"agree": 2, "disagree": 0}, "on_each_pair's_order": {"agree": 1, "disagree": 0}, "mean_difference": 0.075, "mean_absolute_difference_as_percent_of_the_mean_size": 23.8, "mean_absolute_difference_in_changes_between_members_as_percent_of_their_mean_size": 12.2}, "ωB97M-V against r²SCAN+rVV10": {"on_each_member's_sign": {"agree": 2, "disagree": 0}, "on_each_pair's_order": {"agree": 1, "disagree": 0}, "mean_difference": 0.02, "mean_absolute_difference_as_percent_of_the_mean_size": 6.3, "mean_absolute_difference_in_changes_between_members_as_percent_of_their_mean_size": 0.0}, "RPBE against r²SCAN+rVV10": {"on_each_member's_sign": {"agree": 2, "disagree": 0}, "on_each_pair's_order": {"agree": 1, "disagree": 0}, "mean_difference": -0.185, "mean_absolute_difference_as_percent_of_the_mean_size": 58.7, "mean_absolute_difference_in_changes_between_members_as_percent_of_their_mean_size": 31.7}}}]}